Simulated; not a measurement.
{"formula": "Cr4Rh3Ir2", "space_group": "C2/m", "property": "Mössbauer parameters", "of": {"nucleus": "193Ir"}, "method": {"name": "r²SCAN", "program": "dft", "known_error": "These runs use the DFT code's usual PAW data, as the ground state did."}, "notes": ["The hyperfine field rests on the calculated magnetic order, leaves out its orbital and dipolar parts, which can be as large, and isn't given as a value. It has hardly been tested at this nucleus, and may be several times off.", "Spin–orbit coupling is left out, which can move the gradients at and beside Ir. In our tests it moved some heavy elements' by next to nothing, and Bi's in Bi₂Se₃ by over half.", "The gradients are those of the magnetic state, whose order, uneven filling of the orbitals or slight distortion can give a site a gradient or an asymmetry that the structure's symmetry forbids.", "The remaining notes are on the crystal's structure and ground state.", "r²SCAN can give a metal moments that are too large, or that the real one lacks, and can choose the wrong order.", "r²SCAN's large moments on Cr made several metals' volumes over 5% too large in our tests."], "structure": {"cell": {"a": 8.364, "b": 3.817, "c": 8.046, "beta": 107.25}, "sites": [["Cr", "4i", -0.0042, 0, 0.6711], ["Cr", "4i", 0.335, 0, 0.108], ["Rh", "2a", 0, 0, 0], ["Rh", "4i", 0.3341, 0, 0.4432], ["Ir", "4i", 0.3285, 0, 0.7762]], "relaxed_in": "r²SCAN", "starting_structure": "a calculated one from the Alexandria database"}, "values": {"sites": {"Ir": {"isomer_shift_mm_per_s": 1.24, "quadrupole_splitting_mm_per_s": 1.0, "Vzz_1e21_V_per_m2": 6.44, "asymmetry": 0.26, "Vzz_axis": "at 38° to its shortest bond (to Cr)", "contact_hyperfine_field_T": null}}}, "ground_state": {"method": "r²SCAN", "program": "dft", "energy_above_hull_meV_per_atom": null, "magnetic_order": "antiferromagnetic"}, "notes_on_the_results": {"notes": ["The parameters are for atoms at rest. Velocities are for the γ ray of 73 keV. The splitting has the sign of eQVzz, for the ground level's tabulated quadrupole moment Q of +751 mb (Stone, IAEA, INDC(NDS)-0833, 2021).", "At Ir the calculation gives a contact hyperfine field of size 10.5 T.", "By Löwdin's projections in the DFT code, Ir's d orbitals hold 7.95 electrons, and dxy + dx²−y² − (dxz + dyz)/2 − dz² is −0.02, with z along the axis of Vzz. These counts move charge from anions to cations, so they compare only between sites with like neighbours, and to about 0.03 electron. A positive imbalance makes Vzz more positive, but uneven p orbitals, which aren't counted, often outweigh it.", "The isomer shift is against Ir metal, from the density at the nucleus by a straight line that is fitted to the measured shifts of 7 sites. So few sites make the known error itself unsure, and five of them are complex ions, which we calculated in salts of our own choice.", "The remaining notes are on the crystal's structure and ground state.", "We don't give the energy above the hull, which is in doubt."]}, "run_times": {"this_property": ["r²SCAN single point with electric field gradients (18 atoms, 960 k-points, spin-polarised): 5.0 min on 16 vCPUs (Intel Xeon).", "r²SCAN single point with electric field gradients on a coarser k-mesh as a check (18 atoms, 450 k-points, spin-polarised): 2.3 min on 16 vCPUs (Intel Xeon).", "r²SCAN single point (18 atoms, 450 k-points, spin-polarised): 70 s on 16 vCPUs (AMD EPYC).", "Together these used 2.3 vCPU-hours."]}}